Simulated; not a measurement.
{"formula": "Ag2ClF", "space_group": "Cmce", "property": "electric field gradients and quadrupole couplings", "method": {"name": "r²SCAN", "program": "dft", "known_error": "In our tests on 74 crystals, 83 quadrupole couplings of various elements lay typically 10% from the measured ones, and within 25% four times in five, though small ones can be far off."}, "notes": ["The gradients are for atoms at rest. Vzz is the tensor's principal value of largest size. A coupling is the size of eQVzz/h, for the isotope's tabulated quadrupole moment Q (Stone, IAEA, INDC(NDS)-0833, 2021). A site's number counts its element's sites in the structure's order.", "The remaining notes are on the crystal's structure and ground state.", "r²SCAN puts Cu's and Ag's filled d levels too high, so such a compound's gap is typically 1 to 2 eV too narrow, and can close."], "caution": "Some of these results are doubtful; see the notes after them.", "values": {"sites": {"Ag1": {"Vzz_1e21_V_per_m2": 1.58, "asymmetry": 0.12}, "Ag2": {"Vzz_1e21_V_per_m2": -13.3, "asymmetry": 0.91}, "Cl": {"Vzz_1e21_V_per_m2": 6.99, "asymmetry": 0.9, "Vzz_axis": "towards a neighbouring Ag", "isotope": "35Cl", "quadrupole_coupling_size_MHz": 13.8, "highest_NQR_line_MHz": 7.79}, "F": {"Vzz_1e21_V_per_m2": 4.96, "asymmetry": 0.63}}}, "structure": {"cell": {"a": 5.943, "b": 15.231, "c": 7.033}, "sites": [["Ag", "8e", 0.25, 0.1884, 0.25], ["Ag", "8f", 0, 0.0501, 0.7287], ["Cl", "8f", 0, 0.179, 0.9237], ["F", "8f", 0, 0.0801, 0.3884]], "relaxed_in": "r²SCAN", "starting_structure": "a calculated one from the Alexandria database"}, "ground_state": {"method": "r²SCAN", "program": "dft", "energy_above_hull_meV_per_atom": 38, "magnetic_order": "none"}, "notes_on_the_results": {"notes": ["By Löwdin's projections, Cl's p orbital along the axis of Vzz holds 1.78 electrons, and the two across it 1.88 each on average. These counts move charge from anions to cations, so they compare only between sites with like neighbours, and to about 0.03 electron. In our tests an imbalance of under 0.2 electron followed the gradient poorly.", "Where the asymmetry is near 1, Vzz's sign and axis say little."]}, "run_times": {"this_property": ["r²SCAN single point with electric field gradients (16 atoms, 120 k-points): 30 s on 4 vCPUs (Intel Xeon).", "r²SCAN single point (16 atoms, 120 k-points): 34 s on 4 vCPUs (Intel Xeon).", "Together these used 4.3 vCPU-minutes."]}}